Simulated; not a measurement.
{"material": "amorphous Al₁O₁.₀₉N₀.₂₇ on Si₃Ge", "family": "amorphous insulators on silicon, germanium and other cubic channels", "design": {"channel": "Si3Ge", "host": "Al", "guest": null, "share": 0.3, "nitrogen": 0.2}, "what": "one periodic stack of amorphous Al₁O₁.₀₉N₀.₂₇ and Si₃Ge(001), with two interfaces", "formula": "Al62Ge24N20O79Si64", "method": "A stack is periodic, with two abrupt interfaces on Si₃Ge(001), and has no native oxide, interlayer, hydrogen or fixed charge. The insulator has just enough extra anions to take the electrons of the faces' cut bonds. The channel is an unstrained, ordered cell of eight atoms, and not a random alloy. The insulator was melted and quenched between the faces by the learned potential PET-MAD, with every mass set to 25 u, under restraints that keep the channel whole, its back bonds free of anions, the anions apart and the film unpolarised. Then r²SCAN relaxed it for up to about eight steps at one k-point, with the channel's inner planes held, and lined up the two sides by the potentials at their atoms. The insulator's edges are medians over 6 cells of the glass alone, which PET-MAD quenched and r²SCAN relaxed. They are from PBE0 with 1/ε∞ of exact exchange, in one snapshot of PET-MAD's zero-point and 300 K vibrations. The channel's edges are HSE06's at r²SCAN's lattice, with the valence edge raised as spin–orbit coupling raises r²SCAN's. The code is our DFT code, but for the channel's lattice and spin–orbit shift and the glass's ε∞, which are VASP's.", "check_against_measurements": {"summary": "This method failed its check, against internal photoemission from one group on 12 channels and photoemission from seven groups on silicon. Between channels, a change in the insulator's conduction edge over the channel's valence edge was 0.68 eV off (root mean square), where 0.5 was allowed and predicting no change gives 0.70. A change of insulator was 0.69 eV off for electrons, against 0.64, and 0.87 for holes, against 0.92. Without silica, both were about twice as far off as predicting no change. Against internal photoemission, the conduction edges of insulators other than silica lay 0.5 eV too low on silicon, on average, and 0.5 eV too high on germanium. Barriers for holes were 0.7 eV too high on average, and Al₂O₃'s and HfO₂'s on silicon 0.9 to 2.3 eV too high. Nine of the alloy channels weren't compared, SiGe among them. The channel's gap, which the barrier for electrons subtracts, is unchecked, as are the density, the permittivity and the bonds.", "properties": {}}, "caveats": ["The potential feels no long-range field, and it sets where the ions near the interface end up, and so the interface's dipole. Melting eight pairs again in r²SCAN moved their mean barriers by up to 0.7 eV, and the standard errors leave that out.", "A stack has a gap if r²SCAN gives it over 0.3 eV at its one k-point. The others are averaged in, and the mean is unsound if they are the majority.", "By our own rule, a cell is partly crystallised if its cations' strongest Bragg peak is over half a perfect crystal's. Glassy ones have 0.15 to 0.4 of it, and some lie between.", "The hybrid's gaps of these glasses can miss those of real films by about 2 eV either way. Silica's is 9.9 eV against a measured 8.9 (Afanas'ev and Stesmans, 2000)."], "against_photoemission": "This very pair wasn't compared. In the check's Al₂O₃ on Si, the insulator's conduction edge over the channel's valence edge is 1.37 eV below the median of 4 series of measurements (whose values span 0.6 eV), and the barrier for holes is 1.87 eV above the median of 6 series of measurements (whose values span 1.0 eV). Nitrogen moves the valence edge, and this design may miss by another amount.", "this_stack": {"electron_barrier_ev": null, "hole_barrier_ev": null, "r2scan_gap_at_one_k_point_ev": 0.856}, "mean_of_all_stacks": {"electron_barrier_ev": null, "hole_barrier_ev": null, "percent_with_a_gap": 70.0}, "partly_crystallised": false, "strongest_bragg_peak_of_the_cations": 0.251, "mean_atom_of_the_channel_faces": {"bonds_to_insulator_anions": 2.062, "bonds_to_insulator_cations": 0.25, "bonds_along_the_face": 0.0, "share_with_under_four_bonds": 0.0}, "largest_force_left_ev_angstrom": 0.087, "quench_ps": 14.4, "structure_from_learned_potential": {"lattice_angstrom": [[10.99, 0.0, 0.0], [0.0, 10.99, 0.0], [0.0, 0.0, 30.849]], "sites_fractional": [["Si", 0.9742, 0.9691, 0.441], ["Si", 0.2714, 0.2629, 0.4583], ["Si", 0.9647, 0.4834, 0.4477], ["Si", 0.2787, 0.7484, 0.4469], ["Si", 0.4683, 0.9717, 0.4539], ["Si", 0.7788, 0.2671, 0.4421], ["Si", 0.4656, 0.4743, 0.4546], ["Si", 0.7783, 0.7586, 0.4438], ["Ge", 0.1271, 0.3699, 0.4092], ["Si", 0.3722, 0.1229, 0.4078], ["Ge", 0.1287, 0.8601, 0.4035], ["Si", 0.3841, 0.6161, 0.4013], ["Ge", 0.6155, 0.3711, 0.4066], ["Si", 0.8826, 0.1252, 0.3982], ["Ge", 0.6158, 0.868, 0.4068], ["Si", 0.8759, 0.6204, 0.3981], ["Si", 0.0065, 0.2524, 0.3569], ["Ge", 0.2485, 0.0006, 0.359], ["Si", 0.0018, 0.7461, 0.3556], ["Ge", 0.2463, 0.4983, 0.3585], ["Si", 0.4965, 0.2441, 0.3593], ["Ge", 0.7445, 0.9982, 0.3579], ["Si", 0.5013, 0.7458, 0.357], ["Ge", 0.7411, 0.4956, 0.357], ["Si", 0.1236, 0.1264, 0.3117], ["Si", 0.3764, 0.3736, 0.3117], ["Si", 0.1236, 0.6264, 0.3117], ["Si", 0.3764, 0.8736, 0.3117], ["Si", 0.6236, 0.1264, 0.3117], ["Si", 0.8764, 0.3736, 0.3117], ["Si", 0.6236, 0.6264, 0.3117], ["Si", 0.8764, 0.8736, 0.3117], ["Si", 0.9986, 0.0014, 0.2682], ["Si", 0.2514, 0.2486, 0.2682], ["Si", 0.9986, 0.5014, 0.2682], ["Si", 0.2514, 0.7486, 0.2682], ["Si", 0.4986, 0.0014, 0.2682], ["Si", 0.7514, 0.2486, 0.2682], ["Si", 0.4986, 0.5014, 0.2682], ["Si", 0.7514, 0.7486, 0.2682], ["Ge", 0.1236, 0.3736, 0.2236], ["Si", 0.3764, 0.1264, 0.2236], ["Ge", 0.1236, 0.8736, 0.2236], ["Si", 0.3764, 0.6264, 0.2236], ["Ge", 0.6236, 0.3736, 0.2236], ["Si", 0.8764, 0.1264, 0.2236], ["Ge", 0.6236, 0.8736, 0.2236], ["Si", 0.8764, 0.6264, 0.2236], ["Si", 0.9986, 0.2486, 0.1781], ["Ge", 0.2514, 0.0014, 0.1781], ["Si", 0.9986, 0.7486, 0.1781], ["Ge", 0.2514, 0.5014, 0.1781], ["Si", 0.4986, 0.2486, 0.1781], ["Ge", 0.7514, 0.0014, 0.1781], ["Si", 0.4986, 0.7486, 0.1781], ["Ge", 0.7514, 0.5014, 0.1781], ["Si", 0.1236, 0.1264, 0.1336], ["Si", 0.3764, 0.3736, 0.1336], ["Si", 0.1236, 0.6264, 0.1336], ["Si", 0.3764, 0.8736, 0.1336], ["Si", 0.6236, 0.1264, 0.1336], ["Si", 0.8764, 0.3736, 0.1336], ["Si", 0.6236, 0.6264, 0.1336], ["Si", 0.8764, 0.8736, 0.1336], ["Si", 0.9966, 0.0036, 0.0879], ["Si", 0.2479, 0.2528, 0.0916], ["Si", 0.9936, 0.5063, 0.0903], ["Si", 0.2508, 0.7526, 0.0897], ["Si", 0.5014, 0.9988, 0.09], ["Si", 0.7559, 0.2515, 0.0919], ["Si", 0.4996, 0.506, 0.0883], ["Si", 0.7491, 0.7569, 0.0885], ["Ge", 0.1214, 0.3784, 0.0489], ["Si", 0.3828, 0.1378, 0.0505], ["Ge", 0.1275, 0.8787, 0.0434], ["Si", 0.382, 0.6413, 0.044], ["Ge", 0.645, 0.3874, 0.0477], ["Si", 0.8738, 0.1359, 0.045], ["Ge", 0.629, 0.8847, 0.0412], ["Si", 0.8851, 0.6439, 0.0451], ["Si", 0.998, 0.2636, 0.0021], ["Ge", 0.2833, 0.996, 0.0027], ["Si", 0.0248, 0.7392, 0.9977], ["Ge", 0.2281, 0.5297, 0.0057], ["Si", 0.5165, 0.2577, 0.0108], ["Ge", 0.7168, 0.055, 0.9962], ["Si", 0.5031, 0.7623, 0.996], ["Ge", 0.7473, 0.5414, 0.9965], ["N", 0.6806, 0.1936, 0.5714], ["N", 0.5232, 0.019, 0.5027], ["O", 0.8285, 0.8259, 0.8843], ["O", 0.983, 0.5636, 0.4955], ["O", 0.0028, 0.7079, 0.7501], ["Al", 0.5962, 0.6321, 0.9274], ["Al", 0.6646, 0.524, 0.6065], ["O", 0.1478, 0.1946, 0.8719], ["Al", 0.6916, 0.0404, 0.5999], ["N", 0.19, 0.5233, 0.7311], ["O", 0.9681, 0.5511, 0.5815], ["O", 0.9301, 0.4354, 0.6986], ["O", 0.0456, 0.4681, 0.8986], ["Al", 0.6402, 0.6496, 0.7332], ["Al", 0.5354, 0.9238, 0.7156], ["Al", 0.2157, 0.3104, 0.8359], ["O", 0.7319, 0.1827, 0.4803], ["Al", 0.4041, 0.7175, 0.7], ["O", 0.7235, 0.5555, 0.5552], ["Al", 0.8728, 0.6082, 0.5381], ["O", 0.6543, 0.6683, 0.8747], ["O", 0.7631, 0.6885, 0.4923], ["Al", 0.3992, 0.399, 0.9367], ["O", 0.5155, 0.1439, 0.8117], ["Al", 0.7243, 0.3495, 0.8555], ["O", 0.209, 0.6782, 0.8837], ["Al", 0.6256, 0.6445, 0.5197], ["O", 0.4082, 0.2615, 0.9111], ["O", 0.3324, 0.447, 0.5863], ["Al", 0.3755, 0.4474, 0.7231], ["O", 0.4027, 0.8915, 0.9851], ["Al", 0.7849, 0.1407, 0.904], ["Al", 0.7736, 0.1139, 0.6893], ["N", 0.5952, 0.7776, 0.5526], ["O", 0.3633, 0.3955, 0.6678], ["O", 0.7111, 0.8434, 0.6216], ["N", 0.4611, 0.0734, 0.7161], ["N", 0.4645, 0.3119, 0.7474], ["Al", 0.602, 0.7215, 0.8242], ["Al", 0.9797, 0.4864, 0.841], ["N", 0.5892, 0.1578, 0.977], ["Al", 0.5766, 0.2878, 0.7923], ["O", 0.9241, 0.8817, 0.6974], ["O", 0.599, 0.6308, 0.9879], ["O", 0.6826, 0.9753, 0.7002], ["O", 0.2963, 0.0338, 0.6363], ["Al", 0.4521, 0.0339, 0.6494], ["O", 0.264, 0.4781, 0.9478], ["Al", 0.5407, 0.2577, 0.5935], ["Al", 0.1129, 0.1568, 0.7699], ["Al", 0.9903, 0.1258, 0.862], ["N", 0.7974, 0.0311, 0.9459], ["O", 0.2267, 0.6531, 0.4823], ["Al", 0.026, 0.7059, 0.6001], ["Al", 0.0942, 0.1074, 0.521], ["O", 0.6661, 0.2428, 0.8934], ["O", 0.9788, 0.1898, 0.5507], ["O", 0.0321, 0.0082, 0.9004], ["O", 0.8236, 0.0584, 0.8564], ["Al", 0.5339, 0.174, 0.9197], ["O", 0.6941, 0.4907, 0.7311], ["O", 0.5375, 0.7828, 0.7418], ["O", 0.5099, 0.029, 0.8966], ["O", 0.8668, 0.3774, 0.4626], ["O", 0.2532, 0.2078, 0.7887], ["N", 0.4513, 0.8538, 0.6641], ["Al", 0.5308, 0.2266, 0.7001], ["N", 0.7535, 0.3054, 0.796], ["Al", 0.8856, 0.6993, 0.7917], ["O", 0.1763, 0.2442, 0.601], ["O", 0.367, 0.8393, 0.5713], ["O", 0.548, 0.631, 0.6247], ["Al", 0.1689, 0.5757, 0.6711], ["Al", 0.2705, 0.1182, 0.5861], ["O", 0.5156, 0.1852, 0.6451], ["Al", 0.4188, 0.9129, 0.9245], ["O", 0.4712, 0.5799, 0.7219], ["N", 0.0169, 0.6458, 0.657], ["Al", 0.0982, 0.7321, 0.8469], ["O", 0.5544, 0.4104, 0.6107], ["O", 0.8925, 0.756, 0.5666], ["O", 0.0895, 0.3927, 0.816], ["O", 0.1107, 0.9979, 0.7552], ["O", 0.0233, 0.2708, 0.7452], ["N", 0.2134, 0.214, 0.5068], ["N", 0.1178, 0.6321, 0.9768], ["N", 0.8193, 0.0817, 0.6354], ["Al", 0.8832, 0.2182, 0.7736], ["N", 0.9569, 0.6596, 0.8462], ["Al", 0.7786, 0.9147, 0.8388], ["Al", 0.5403, 0.7951, 0.6127], ["Al", 0.1336, 0.583, 0.5204], ["O", 0.15, 0.8328, 0.6224], ["O", 0.8685, 0.8713, 0.4556], ["Al", 0.168, 0.6832, 0.7511], ["O", 0.7783, 0.4915, 0.643], ["O", 0.9227, 0.5049, 0.7815], ["O", 0.1244, 0.444, 0.6429], ["O", 0.3828, 0.8692, 0.869], ["O", 0.4379, 0.3678, 0.9897], ["N", 0.0846, 0.2185, 0.959], ["Al", 0.4579, 0.4931, 0.8536], ["Al", 0.3265, 0.7376, 0.8459], ["O", 0.1329, 0.7116, 0.5558], ["O", 0.3193, 0.6277, 0.6561], ["O", 0.4931, 0.5122, 0.9103], ["N", 0.205, 0.7684, 0.8042], ["Al", 0.7719, 0.409, 0.6915], ["O", 0.4522, 0.6474, 0.8308], ["Al", 0.1551, 0.111, 0.9225], ["N", 0.7197, 0.6518, 0.7896], ["O", 0.7007, 0.2586, 0.6983], ["Al", 0.8527, 0.2001, 0.5911], ["O", 0.2749, 0.0173, 0.9416], ["O", 0.5067, 0.7695, 0.9392], ["Al", 0.7533, 0.831, 0.5634], ["O", 0.0288, 0.0113, 0.4861], ["O", 0.9117, 0.3656, 0.9752], ["Al", 0.244, 0.9017, 0.7671], ["O", 0.362, 0.9845, 0.7927], ["O", 0.1481, 0.4294, 0.5398], ["Al", 0.2516, 0.3643, 0.6271], ["Al", 0.9037, 0.9202, 0.9243], ["Al", 0.2107, 0.8502, 0.5688], ["O", 0.9313, 0.333, 0.6092], ["O", 0.8188, 0.4778, 0.8591], ["Al", 0.9533, 0.4808, 0.637], ["Al", 0.8146, 0.6496, 0.8844], ["Al", 0.054, 0.3248, 0.5706], ["O", 0.5254, 0.5575, 0.4926], ["N", 0.256, 0.8021, 0.7175], ["Al", 0.4811, 0.9894, 0.8384], ["O", 0.5803, 0.4088, 0.8325], ["O", 0.8616, 0.0929, 0.7381], ["O", 0.9903, 0.1367, 0.8067], ["Al", 0.1528, 0.5699, 0.9229], ["O", 0.7638, 0.5876, 0.9376], ["N", 0.3689, 0.375, 0.4802], ["Al", 0.9467, 0.9549, 0.7482], ["O", 0.3212, 0.4209, 0.8491], ["O", 0.1822, 0.0086, 0.557], ["O", 0.9057, 0.2476, 0.8895], ["Al", 0.7759, 0.8721, 0.672], ["O", 0.3696, 0.8573, 0.469], ["Al", 0.2667, 0.8753, 0.6582], ["Al", 0.931, 0.7168, 0.6983], ["Al", 0.4875, 0.903, 0.5419], ["Al", 0.996, 0.3349, 0.9268], ["Al", 0.3989, 0.1396, 0.7685], ["Al", 0.4266, 0.5168, 0.6268], ["Al", 0.0378, 0.4334, 0.7449], ["Al", 0.664, 0.1002, 0.5192], ["O", 0.7521, 0.9831, 0.5489], ["O", 0.5362, 0.9834, 0.5998], ["O", 0.8751, 0.8722, 0.7929], ["O", 0.6167, 0.8878, 0.8278], ["O", 0.9603, 0.8118, 0.9589], ["O", 0.7641, 0.7211, 0.6994], ["Al", 0.3017, 0.3448, 0.5359], ["O", 0.3942, 0.2202, 0.5709], ["Al", 0.7619, 0.482, 0.7838]]}, "structure_after_r2scan": {"lattice_angstrom": [[10.99, 0.0, 0.0], [0.0, 10.99, 0.0], [0.0, 0.0, 30.849]], "sites_fractional": [["Si", 0.9736, 0.9666, 0.4394], ["Si", 0.2662, 0.2618, 0.456], ["Si", 0.9598, 0.4822, 0.4459], ["Si", 0.2781, 0.7423, 0.4458], ["Si", 0.4721, 0.976, 0.4489], ["Si", 0.7764, 0.2613, 0.4409], ["Si", 0.4636, 0.4708, 0.4519], ["Si", 0.7771, 0.7558, 0.4416], ["Ge", 0.1236, 0.3709, 0.4089], ["Si", 0.3678, 0.1237, 0.4061], ["Ge", 0.129, 0.8589, 0.4031], ["Si", 0.3831, 0.6131, 0.4001], ["Ge", 0.614, 0.3666, 0.4061], ["Si", 0.8834, 0.1237, 0.3976], ["Ge", 0.6156, 0.8651, 0.4047], ["Si", 0.8739, 0.6188, 0.3963], ["Si", 0.0052, 0.252, 0.3562], ["Ge", 0.2478, 0.9987, 0.3576], ["Si", 0.0017, 0.745, 0.355], ["Ge", 0.2442, 0.4971, 0.3575], ["Si", 0.4955, 0.243, 0.358], ["Ge", 0.7455, 0.9979, 0.3571], ["Si", 0.4988, 0.7437, 0.3558], ["Ge", 0.7389, 0.4929, 0.3562], ["Si", 0.1236, 0.1264, 0.3117], ["Si", 0.3764, 0.3736, 0.3117], ["Si", 0.1236, 0.6264, 0.3117], ["Si", 0.3764, 0.8736, 0.3117], ["Si", 0.6236, 0.1264, 0.3117], ["Si", 0.8764, 0.3736, 0.3117], ["Si", 0.6236, 0.6264, 0.3117], ["Si", 0.8764, 0.8736, 0.3117], ["Si", 0.9986, 0.0014, 0.2682], ["Si", 0.2514, 0.2486, 0.2682], ["Si", 0.9986, 0.5014, 0.2682], ["Si", 0.2514, 0.7486, 0.2682], ["Si", 0.4986, 0.0014, 0.2682], ["Si", 0.7514, 0.2486, 0.2682], ["Si", 0.4986, 0.5014, 0.2682], ["Si", 0.7514, 0.7486, 0.2682], ["Ge", 0.1236, 0.3736, 0.2236], ["Si", 0.3764, 0.1264, 0.2236], ["Ge", 0.1236, 0.8736, 0.2236], ["Si", 0.3764, 0.6264, 0.2236], ["Ge", 0.6236, 0.3736, 0.2236], ["Si", 0.8764, 0.1264, 0.2236], ["Ge", 0.6236, 0.8736, 0.2236], ["Si", 0.8764, 0.6264, 0.2236], ["Si", 0.9986, 0.2486, 0.1781], ["Ge", 0.2514, 0.0014, 0.1781], ["Si", 0.9986, 0.7486, 0.1781], ["Ge", 0.2514, 0.5014, 0.1781], ["Si", 0.4986, 0.2486, 0.1781], ["Ge", 0.7514, 0.0014, 0.1781], ["Si", 0.4986, 0.7486, 0.1781], ["Ge", 0.7514, 0.5014, 0.1781], ["Si", 0.1236, 0.1264, 0.1336], ["Si", 0.3764, 0.3736, 0.1336], ["Si", 0.1236, 0.6264, 0.1336], ["Si", 0.3764, 0.8736, 0.1336], ["Si", 0.6236, 0.1264, 0.1336], ["Si", 0.8764, 0.3736, 0.1336], ["Si", 0.6236, 0.6264, 0.1336], ["Si", 0.8764, 0.8736, 0.1336], ["Si", 0.9958, 0.0025, 0.0875], ["Si", 0.2481, 0.251, 0.0914], ["Si", 0.9951, 0.5034, 0.0899], ["Si", 0.2498, 0.752, 0.0891], ["Si", 0.5008, 0.9968, 0.0895], ["Si", 0.7562, 0.2517, 0.0914], ["Si", 0.4995, 0.5049, 0.088], ["Si", 0.7486, 0.7558, 0.0881], ["Ge", 0.1192, 0.3715, 0.0472], ["Si", 0.3802, 0.1338, 0.0495], ["Ge", 0.1227, 0.8748, 0.0419], ["Si", 0.377, 0.6357, 0.0429], ["Ge", 0.6408, 0.3825, 0.0467], ["Si", 0.8695, 0.1315, 0.044], ["Ge", 0.6246, 0.8789, 0.0397], ["Si", 0.8818, 0.6394, 0.0446], ["Si", 0.9924, 0.2579, 0.0007], ["Ge", 0.2796, 0.9909, 0.0018], ["Si", 0.0193, 0.7327, 0.9964], ["Ge", 0.2226, 0.5242, 0.0046], ["Si", 0.514, 0.251, 0.0094], ["Ge", 0.7127, 0.0486, 0.9954], ["Si", 0.4962, 0.7557, 0.9949], ["Ge", 0.7414, 0.5372, 0.9966], ["N", 0.6712, 0.1946, 0.5693], ["N", 0.5199, 0.0136, 0.4991], ["O", 0.8192, 0.8162, 0.8828], ["O", 0.9787, 0.5626, 0.4933], ["O", 0.9902, 0.6997, 0.7487], ["Al", 0.5862, 0.6199, 0.9269], ["Al", 0.6552, 0.5281, 0.6056], ["O", 0.1357, 0.1859, 0.8692], ["Al", 0.6832, 0.0422, 0.5993], ["N", 0.1786, 0.5149, 0.7296], ["O", 0.9627, 0.5532, 0.5791], ["O", 0.9224, 0.43, 0.6964], ["O", 0.0354, 0.4567, 0.8964], ["Al", 0.6271, 0.6376, 0.7323], ["Al", 0.5225, 0.9167, 0.7129], ["Al", 0.2026, 0.3013, 0.8332], ["O", 0.7289, 0.176, 0.4788], ["Al", 0.3939, 0.7113, 0.6978], ["O", 0.7188, 0.5551, 0.5543], ["Al", 0.8673, 0.6094, 0.5361], ["O", 0.645, 0.6585, 0.8745], ["O", 0.7607, 0.6828, 0.4893], ["Al", 0.3888, 0.3882, 0.9357], ["O", 0.503, 0.1333, 0.8097], ["Al", 0.7153, 0.3359, 0.8542], ["O", 0.1957, 0.666, 0.8822], ["Al", 0.6236, 0.6394, 0.5175], ["O", 0.3973, 0.2522, 0.9088], ["O", 0.325, 0.446, 0.5839], ["Al", 0.3626, 0.4394, 0.722], ["O", 0.3987, 0.8868, 0.9834], ["Al", 0.7726, 0.13, 0.903], ["Al", 0.7651, 0.1045, 0.6868], ["N", 0.5873, 0.7765, 0.547], ["O", 0.3517, 0.3922, 0.6662], ["O", 0.7026, 0.8325, 0.6193], ["N", 0.4523, 0.0685, 0.7142], ["N", 0.4516, 0.3041, 0.7466], ["Al", 0.5906, 0.7105, 0.8247], ["Al", 0.9674, 0.4763, 0.8396], ["N", 0.5849, 0.1512, 0.9747], ["Al", 0.5639, 0.2781, 0.7914], ["O", 0.9059, 0.8697, 0.6953], ["O", 0.5925, 0.623, 0.9865], ["O", 0.67, 0.9661, 0.6961], ["O", 0.2869, 0.0332, 0.6353], ["Al", 0.4428, 0.0356, 0.6496], ["O", 0.2543, 0.4675, 0.9462], ["Al", 0.5328, 0.2587, 0.5927], ["Al", 0.0973, 0.1457, 0.768], ["Al", 0.9773, 0.1162, 0.8607], ["N", 0.7899, 0.02, 0.9443], ["O", 0.2239, 0.6499, 0.4816], ["Al", 0.0178, 0.706, 0.5983], ["Al", 0.0907, 0.104, 0.5195], ["O", 0.653, 0.2296, 0.8906], ["O", 0.9729, 0.1855, 0.5483], ["O", 0.023, 0.9975, 0.8976], ["O", 0.8111, 0.0488, 0.8548], ["Al", 0.522, 0.1638, 0.9187], ["O", 0.683, 0.4792, 0.7301], ["O", 0.528, 0.774, 0.7373], ["O", 0.4983, 0.019, 0.8949], ["O", 0.8625, 0.3752, 0.4601], ["O", 0.2386, 0.1974, 0.7856], ["N", 0.4335, 0.85, 0.6624], ["Al", 0.5218, 0.2233, 0.6994], ["N", 0.7404, 0.2935, 0.7945], ["Al", 0.8717, 0.6856, 0.7902], ["O", 0.1709, 0.2421, 0.5979], ["O", 0.3662, 0.8354, 0.5678], ["O", 0.534, 0.6352, 0.62], ["Al", 0.1588, 0.5701, 0.6696], ["Al", 0.2674, 0.1162, 0.5848], ["O", 0.5009, 0.1899, 0.6444], ["Al", 0.4076, 0.9037, 0.9233], ["O", 0.4602, 0.5714, 0.7193], ["N", 0.0084, 0.6421, 0.6547], ["Al", 0.0842, 0.7238, 0.8466], ["O", 0.5465, 0.4125, 0.6095], ["O", 0.8853, 0.7574, 0.5638], ["O", 0.077, 0.3858, 0.8124], ["O", 0.095, 0.9864, 0.7533], ["O", 0.0075, 0.2598, 0.7432], ["N", 0.2075, 0.2122, 0.5039], ["N", 0.1115, 0.6241, 0.9755], ["N", 0.8127, 0.0874, 0.6326], ["Al", 0.868, 0.2053, 0.772], ["N", 0.9444, 0.6483, 0.8446], ["Al", 0.7666, 0.9047, 0.8379], ["Al", 0.5177, 0.8057, 0.6064], ["Al", 0.1281, 0.5815, 0.5197], ["O", 0.145, 0.8317, 0.6215], ["O", 0.866, 0.8696, 0.4525], ["Al", 0.1556, 0.6743, 0.7504], ["O", 0.7695, 0.4873, 0.6414], ["O", 0.9073, 0.4977, 0.7796], ["O", 0.1157, 0.4409, 0.6398], ["O", 0.3704, 0.8591, 0.8676], ["O", 0.4346, 0.3589, 0.9874], ["N", 0.0731, 0.2091, 0.9564], ["Al", 0.4471, 0.4818, 0.8522], ["Al", 0.3137, 0.7263, 0.8453], ["O", 0.1276, 0.7124, 0.5543], ["O", 0.3083, 0.6226, 0.6542], ["O", 0.482, 0.5011, 0.9084], ["N", 0.1912, 0.7588, 0.8036], ["Al", 0.7642, 0.4026, 0.69], ["O", 0.4404, 0.637, 0.8296], ["Al", 0.1455, 0.102, 0.9206], ["N", 0.7047, 0.6412, 0.7885], ["O", 0.6918, 0.2504, 0.6972], ["Al", 0.844, 0.2007, 0.5884], ["O", 0.2653, 0.0078, 0.9398], ["O", 0.4956, 0.7581, 0.9379], ["Al", 0.7432, 0.8305, 0.5623], ["O", 0.0286, 0.0052, 0.4848], ["O", 0.905, 0.3594, 0.974], ["Al", 0.2301, 0.8918, 0.7664], ["O", 0.35, 0.9749, 0.7908], ["O", 0.1414, 0.4267, 0.5373], ["Al", 0.2439, 0.3626, 0.6245], ["Al", 0.8959, 0.9095, 0.9231], ["Al", 0.2074, 0.8489, 0.5688], ["O", 0.9241, 0.3345, 0.6047], ["O", 0.8066, 0.4659, 0.8564], ["Al", 0.9455, 0.478, 0.6343], ["Al", 0.8053, 0.6405, 0.8844], ["Al", 0.0486, 0.3204, 0.5675], ["O", 0.5236, 0.5552, 0.4893], ["N", 0.2437, 0.7935, 0.7168], ["Al", 0.469, 0.9793, 0.8372], ["O", 0.5717, 0.4016, 0.8303], ["O", 0.8474, 0.0795, 0.7367], ["O", 0.9771, 0.1274, 0.8053], ["Al", 0.1413, 0.5583, 0.9223], ["O", 0.7553, 0.5737, 0.9364], ["N", 0.3644, 0.3731, 0.4772], ["Al", 0.9312, 0.9413, 0.7464], ["O", 0.3115, 0.4098, 0.8442], ["O", 0.1819, 0.0062, 0.5552], ["O", 0.8919, 0.2392, 0.8875], ["Al", 0.7567, 0.8521, 0.6713], ["O", 0.3774, 0.8483, 0.47], ["Al", 0.2571, 0.8744, 0.659], ["Al", 0.9194, 0.7051, 0.6968], ["Al", 0.4658, 0.8719, 0.524], ["Al", 0.9836, 0.3249, 0.9253], ["Al", 0.3868, 0.1309, 0.7667], ["Al", 0.4174, 0.5171, 0.6247], ["Al", 0.0257, 0.4235, 0.7445], ["Al", 0.6559, 0.097, 0.5183], ["O", 0.7432, 0.9826, 0.5484], ["O", 0.5338, 0.9836, 0.6049], ["O", 0.8603, 0.8603, 0.7914], ["O", 0.6047, 0.8771, 0.8265], ["O", 0.9553, 0.7984, 0.9556], ["O", 0.7518, 0.7043, 0.6979], ["Al", 0.2967, 0.3422, 0.5335], ["O", 0.3882, 0.2196, 0.5684], ["Al", 0.746, 0.4712, 0.784]]}, "definitions": "The barrier for holes is the channel's valence edge less the insulator's, and that for electrons is the insulator's conduction edge less the channel's. By our own rule, the glass's valence edge passes over one filled level for every 20 anions, which in oxides usually puts it 0.2 to 0.7 eV under the highest, and with nitrogen can put it further. Its conduction edge passes over up to as many empty levels that are spread over fewer than ten atoms.", "notes_on_the_results": {"why_null": "On silicon, melts by this potential put the conduction edges of Al₂O₃, AlN and ZrO₂ 0.9 to 1.7 eV below those from internal photoemission. Si₃Ge wasn't compared, but its faces are mostly silicon, so its barriers are left null too where the cations are mostly Al or mostly Zr."}, "run_times": ["r²SCAN and HSE06 on the channel's crystal in our DFT code (8 atoms): 120 s on 16 vCPUs (Intel Xeon).", "melt, quench and vibrations of the glass with PET-MAD, 6 runs (130 atoms): 1,934 to 3,005 s each on 4 vCPUs (AMD EPYC).", "r²SCAN relaxation of the glass in our DFT code, 6 runs (130 atoms): 76 to 394 s each on 16 vCPUs (AMD EPYC, Intel Xeon).", "levels of the glass in our DFT code, once with HSE06 and twice with dielectric-dependent PBE0, 6 runs (130 atoms): 138 to 437 s each on 16 vCPUs (AMD EPYC, Intel Xeon).", "melt and quench of the insulator on the channel with PET-MAD, 10 runs (249 atoms): 791 to 1,644 s each on 16 vCPUs (AMD EPYC, Intel Xeon).", "r²SCAN relaxation of the stack in our DFT code, 10 runs (249 atoms): 102 to 344 s each on 16 vCPUs (AMD EPYC, Intel Xeon)."]}